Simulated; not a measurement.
{"formula": "PdPtAuIn", "space_group": "Pmmm", "property": "electric field gradients and quadrupole couplings", "method": {"name": "r²SCAN", "program": "our DFT code", "known_error": "These runs use's own PAW data, which differ from the ground state's."}, "notes": ["The gradients are for atoms at rest. Vzz is the tensor's principal value of largest size. A coupling is the size of eQVzz/h, for the isotope's tabulated quadrupole moment Q (Stone, IAEA, INDC(NDS)-0833, 2021).", "Spin–orbit coupling is left out, which can move the gradients at and beside Pt, Au and In. In our tests it moved some heavy elements' by next to nothing, and Bi's in Bi₂Se₃ by over half.", "We haven't compared a gradient at Pt with measurement, so the known error doesn't cover it."], "caution": "Some of these results are doubtful; see the notes after them.", "structure": {"cell": {"a": 3.884, "b": 4.135, "c": 4.154}, "sites": [["Pd", "1a", 0, 0, 0], ["Pt", "1g", 0, 0.5, 0.5], ["Au", "1f", 0.5, 0.5, 0], ["In", "1d", 0.5, 0, 0.5]], "relaxed_in": "r²SCAN", "starting_structure": "a calculated one from the Alexandria database"}, "values": {"sites": {"Pd": {"Vzz_1e21_V_per_m2": -6.64, "asymmetry": 0.36, "isotope": "105Pd", "quadrupole_coupling_size_MHz": 106, "highest_NQR_line_MHz": 31.0}, "Pt": {"Vzz_1e21_V_per_m2": -15.8, "asymmetry": 0.22}, "Au": {"Vzz_1e21_V_per_m2": -15.5, "asymmetry": 0.46, "Vzz_axis": "along a", "isotope": "197Au", "quadrupole_coupling_size_MHz": 205, "highest_NQR_line_MHz": 106}, "In": {"Vzz_1e21_V_per_m2": 3.53, "asymmetry": 0.74, "isotope": "115In", "quadrupole_coupling_size_MHz": 65.9, "highest_NQR_line_MHz": 10.5}}}, "ground_state": {"method": "r²SCAN", "program": "our DFT code", "energy_above_hull_meV_per_atom": 0, "magnetic_order": "none"}, "notes_on_the_results": {"notes": ["By Löwdin's projections in our DFT code, Au's d orbitals hold 9.66 electrons, and dxy + dx²−y² − (dxz + dyz)/2 − dz² is −0.02, with z along the axis of Vzz. These counts move charge from anions to cations, so they compare only between sites with like neighbours, and to about 0.03 electron. A positive imbalance makes Vzz more positive, but uneven p orbitals, which aren't counted, often outweigh it.", "The gradient at Pd and Pt is what is left of large parts that cancel. In our repeats of gradients over 0.3 × 10²¹ V/m² that passed our other checks, our DFT code's and VASP's sizes differed by over a quarter at 3 of 36 sites of Pd.", "The gradient at Au is less sure than the known error says. Those of linear gold(I) were 11 to 38% too small, and those of square-planar gold(III) up to 1.9 mm/s off, most of all where the measured one is near zero.", "At Pd, Pt and In, a coarser mesh of k-points may change the gradient by up to a quarter, or by 0.04 × 10²¹ V/m² where it is small."]}, "run_times": {"this_property": ["Our DFT code, r²SCAN single point with electric field gradients (4 atoms, 14,440 k-points): 3.7 min on 4 vCPUs (Intel Xeon).", "Our DFT code, r²SCAN single point with electric field gradients on a coarser k-mesh as a check (4 atoms, 5,880 k-points): 60 s on 4 vCPUs (Intel Xeon).", "Our DFT code, r²SCAN single point (4 atoms, 3,168 k-points): 37 s on 4 vCPUs (AMD EPYC).", "Together these used 21 vCPU-minutes."]}}